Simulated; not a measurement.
{"material": "amorphous Si₆₁Al₂₃Ge₁₆ oxide", "family": "silicate glasses and oxynitrides", "design": {"base": "Si", "second": "Al", "second_percent": 23, "third": "Ge", "third_percent": 16, "fourth": null, "fourth_percent": 0, "nitrogen": 0}, "nominal_atomic_percent": {"Al": 7.97, "Ge": 5.55, "O": 65.34, "Si": 21.14}, "method": "One cell of this glass, which learned potentials quenched from the melt and DFT then relaxed. One cell's values scatter about the glass's. Springs kept the hot anions from pairing. So fast a quench leaves more disorder than a real glass has, and the composition may really crystallise or unmix. VASP then calculated the cells in r²SCAN+rVV10 at one k-point, without spin. A cell counts as relaxed if no force is over 0.15 eV/Å. A learned potential proposes how the ions follow a strain or a field, and directions in which it slides are pinned. That can leave one cell's modulus a fifth too high. The moduli are Voigt's averages, an upper bound. Neighbours are counted within 1.32 times the cation's usual distance to its three nearest anions, and their means are over the cations. The mean bond length averages each kind of bond's median. The formation energy is from the elements' crystals and molecules, whose runs had their own cutoff and k-meshes, with no correction. The electrons' responses are plain r²SCAN's. The spectrum is of independent electrons on a finer mesh, with the empty bands raised by HSE06's shift. Tauc's line is fitted where α is 30,000 to 200,000 per cm, and no gap is given where it ends well below the cells' lowest transitions. The index is at 633 nm, from ε∞ in a finite field, with that spectrum's dispersion.", "check_against_measurements": {"summary": "Against measurements on dense films and bulk glasses of oxides and oxynitrides, this method's mean error, and its root-mean-square error in a change, were: density 1% low and 5% (45 cases); Young's modulus 18% low and 21% (29 cases); index 1% high and 3% (34 cases); dielectric constant κ 3% low and 37% (76 cases); Tauc gap 13% low and 23% (31 cases, and 1 with no value). Over amorphous materials of all sorts, they were 1% high and 2% for 50 bond lengths, and 1% high and 13% for 53 coordination numbers. No formation energy or thermal conductivity was compared.", "properties": {"density": {"bar": "met", "least_change_taken_as_resolved": "12%"}, "Young's modulus": {"bar": "missed, with an error in a change of 21% (23% among films), against a bar of 11% and 64% for predicting no change", "least_change_taken_as_resolved": "26%"}, "refractive index": {"bar": "missed, with an error in a change of 4.1% among films, against a bar of 3.5% and 19% for predicting no change", "least_change_taken_as_resolved": "7%"}, "dielectric constant κ": {"bar": "missed, with an error in a change of 37% (45% among films), against a bar of 15% and 90% for predicting no change", "least_change_taken_as_resolved": "57%"}, "Tauc gap": {"bar": "missed, with an error in a change of 23%, against a bar of 9% and 39% for predicting no change", "least_change_taken_as_resolved": "26%"}, "mean bond length": {"bar": "missed, with an error in a change of 2.7% among films, against a bar of 2% and 22% for predicting no change", "least_change_taken_as_resolved": "4%"}, "mean coordination number": {"bar": "missed, with an error in a change of 13% (15% among films), against a bar of 10% and 69% for predicting no change", "least_change_taken_as_resolved": "17%"}}}, "atoms_in_the_cell": {"Al": 8, "Ge": 5, "O": 64, "Si": 21}, "density_g_per_cm3": 2.452, "youngs_modulus_gpa": 59.753, "mean_coordination": 4.029, "mean_bond_length_angstrom": 1.669, "formation_energy_ev_per_atom": -2.767, "static_dielectric_constant": 4.46, "refractive_index": 1.499, "tauc_gap_ev": 5.378, "bulk_modulus_gpa": 32.478, "shear_modulus_gpa": 25.035, "electronic_dielectric_constant": 2.221, "hse06_gap_between_levels_at_gamma_ev": 5.747, "failures": [], "structure_from_the_learned_potential": {"cubic_cell_side_angstrom": 11.466, "positions_angstrom": {"Al": [[1.696, 5.393, 5.265], [5.907, 7.432, 3.787], [0.798, 2.379, 8.399], [8.451, 4.913, 7.21], [1.599, 8.954, 0.666], [9.224, 10.304, 11.025], [8.372, 2.498, 5.031], [3.647, 4.89, 0.495]], "Ge": [[7.167, 0.874, 9.894], [7.283, 0.123, 6.892], [2.684, 8.892, 9.557], [10.842, 3.305, 5.789], [3.618, 2.255, 1.94]], "O": [[3.445, 1.065, 5.664], [8.208, 8.792, 7.335], [0.514, 0.76, 8.974], [8.387, 6.373, 6.322], [3.522, 0.274, 8.184], [2.441, 8.493, 2.285], [8.245, 11.104, 5.558], [5.215, 4.342, 0.101], [7.115, 1.836, 6.147], [2.78, 3.478, 1.18], [1.094, 6.069, 6.84], [10.859, 11.135, 11.359], [6.683, 8.095, 2.38], [5.712, 11.357, 9.722], [7.063, 2.949, 1.14], [10.062, 1.916, 4.676], [7.616, 4.881, 10.756], [2.911, 5.116, 10.395], [10.364, 10.747, 4.202], [1.134, 10.363, 1.654], [0.68, 5.268, 0.292], [2.604, 10.362, 4.365], [5.581, 3.698, 5.386], [0.204, 7.965, 0.329], [2.882, 8.214, 11.121], [6.243, 0.975, 2.825], [4.513, 1.057, 0.997], [9.079, 8.581, 4.943], [8.285, 0.31, 11.036], [0.919, 0.847, 4.811], [4.421, 10.436, 2.616], [3.455, 6.071, 1.802], [7.629, 3.035, 3.629], [1.753, 8.168, 8.284], [9.791, 6.186, 11.088], [8.671, 9.212, 0.785], [0.582, 6.221, 9.578], [0.788, 3.521, 9.673], [4.113, 8.026, 3.775], [4.97, 3.232, 2.948], [5.755, 10.798, 7.122], [9.507, 9.515, 9.525], [8.239, 7.154, 9.323], [3.229, 4.567, 4.799], [0.468, 4.188, 4.873], [8.036, 0.631, 8.347], [9.134, 3.848, 5.898], [11.142, 1.024, 2.404], [1.291, 1.026, 0.132], [4.928, 2.294, 7.518], [8.028, 10.219, 3.114], [6.943, 4.113, 7.559], [2.782, 1.302, 3.119], [1.826, 6.622, 4.02], [5.464, 5.749, 3.762], [4.195, 9.369, 8.84], [6.645, 2.517, 10.089], [6.563, 8.008, 5.276], [1.584, 10.153, 10.322], [6.398, 10.429, 1.084], [2.28, 2.535, 7.523], [9.333, 4.908, 8.703], [10.588, 7.654, 7.998], [10.982, 2.533, 7.265]], "Si": [[2.481, 0.534, 4.505], [2.912, 6.997, 2.941], [4.823, 10.819, 8.495], [11.0, 0.724, 4.0], [11.321, 6.549, 11.205], [4.722, 4.441, 4.266], [8.9, 10.088, 4.443], [8.722, 5.723, 9.949], [6.552, 2.56, 2.592], [5.424, 11.437, 1.831], [3.491, 1.585, 7.219], [0.368, 0.204, 1.212], [6.614, 3.705, 11.212], [0.749, 0.082, 10.343], [1.368, 4.814, 10.326], [0.615, 7.019, 8.048], [9.154, 8.287, 8.577], [6.087, 3.077, 6.756], [8.002, 7.868, 5.978], [7.465, 9.382, 1.814], [3.378, 9.461, 3.285]]}}, "structure_relaxed_by_dft": {"cubic_cell_side_angstrom": 11.409, "positions_angstrom": {"Al": [[1.673, 5.342, 5.236], [5.865, 7.387, 3.776], [0.78, 2.377, 8.381], [8.386, 4.91, 7.168], [1.605, 8.935, 0.67], [9.222, 10.249, 10.999], [8.322, 2.46, 5.022], [3.623, 4.874, 0.489]], "Ge": [[7.167, 0.846, 9.853], [7.274, 0.088, 6.863], [2.695, 8.808, 9.521], [10.771, 3.298, 5.766], [3.589, 2.237, 1.892]], "O": [[3.459, 1.076, 5.653], [8.17, 8.818, 7.286], [0.502, 0.744, 8.915], [8.346, 6.379, 6.302], [3.494, 0.242, 8.163], [2.395, 8.429, 2.281], [8.225, 11.094, 5.484], [5.166, 4.283, 0.079], [7.097, 1.827, 6.178], [2.728, 3.471, 1.162], [1.075, 5.994, 6.82], [10.847, 11.08, 11.333], [6.641, 8.029, 2.365], [5.701, 11.284, 9.681], [7.032, 2.909, 1.113], [10.011, 1.896, 4.677], [7.551, 4.884, 10.703], [2.883, 5.129, 10.341], [10.33, 10.696, 4.109], [1.213, 10.361, 1.673], [0.661, 5.286, 0.322], [2.612, 10.308, 4.377], [5.511, 3.588, 5.353], [0.179, 7.99, 0.32], [2.877, 8.139, 11.094], [6.178, 0.942, 2.791], [4.478, 1.044, 0.93], [9.042, 8.553, 4.898], [8.276, 0.307, 11.021], [0.929, 0.855, 4.816], [4.363, 10.364, 2.549], [3.457, 6.023, 1.814], [7.589, 2.987, 3.613], [1.747, 8.116, 8.239], [9.714, 6.195, 11.041], [8.642, 9.13, 0.774], [0.549, 6.206, 9.545], [0.759, 3.505, 9.67], [4.084, 7.973, 3.756], [4.941, 3.212, 2.903], [5.729, 10.734, 7.075], [9.508, 9.486, 9.488], [8.179, 7.159, 9.262], [3.195, 4.525, 4.756], [0.452, 4.147, 4.814], [8.049, 0.566, 8.321], [9.061, 3.839, 5.868], [11.143, 1.082, 2.395], [1.336, 1.043, 0.106], [4.908, 2.266, 7.543], [7.963, 10.18, 3.07], [6.863, 4.151, 7.513], [2.78, 1.285, 3.096], [1.785, 6.587, 4.014], [5.465, 5.697, 3.788], [4.205, 9.277, 8.799], [6.653, 2.501, 10.001], [6.515, 8.009, 5.251], [1.612, 10.091, 10.28], [6.35, 10.343, 1.029], [2.262, 2.528, 7.508], [9.274, 4.908, 8.66], [10.525, 7.624, 7.935], [10.901, 2.569, 7.264]], "Si": [[2.49, 0.539, 4.5], [2.882, 6.947, 2.94], [4.809, 10.738, 8.455], [10.969, 0.739, 3.98], [11.242, 6.562, 11.168], [4.693, 4.388, 4.243], [8.865, 10.055, 4.378], [8.654, 5.728, 9.899], [6.516, 2.522, 2.567], [5.376, 11.357, 1.772], [3.472, 1.568, 7.216], [0.428, 0.246, 1.216], [6.578, 3.674, 11.137], [0.773, 0.076, 10.284], [1.341, 4.811, 10.297], [0.6, 6.976, 8.003], [9.114, 8.284, 8.524], [6.042, 3.055, 6.751], [7.959, 7.868, 5.939], [7.416, 9.311, 1.782], [3.339, 9.409, 3.265]]}}, "run_times": ["melt and quench on the learned potential PET-MAD-S 1.6 (with VASP's single points, to correct its pressure), 6 runs (98 to 101 atoms): 7,199 to 15,813 s each on 4 vCPUs (AMD EPYC, Intel Xeon).", "r²SCAN+rVV10 relaxation in VASP, 6 runs (98 to 101 atoms): 493 to 1,123 s each on 16 vCPUs (AMD EPYC, Intel Xeon).", "r²SCAN response to a field in VASP, 4 runs (98 to 101 atoms): 991 to 2,062 s each on 16 vCPUs (AMD EPYC, Intel Xeon).", "r²SCAN+rVV10 force constants in VASP, 4 runs (98 to 101 atoms): 842 to 1,354 s each on 16 vCPUs (AMD EPYC, Intel Xeon).", "r²SCAN+rVV10 elastic constants in VASP, 6 runs (98 to 101 atoms): 1,732 to 3,555 s each on 16 vCPUs (AMD EPYC).", "HSE06 levels in VASP, 4 runs (98 to 101 atoms): 195 to 227 s each on 16 vCPUs (AMD EPYC).", "r²SCAN optical spectrum in VASP, 4 runs (98 to 101 atoms): 564 to 885 s each on 16 vCPUs (AMD EPYC).", "r²SCAN response to a field in VASP (again, by damped steps, as the Born charges had missed their sum rule), 2 runs (98 to 101 atoms): 1,531 to 2,455 s each on 16 vCPUs (AMD EPYC, Intel Xeon)."]}